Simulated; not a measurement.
{"material": "amorphous Dy₀.₇Hf₀.₃O₁.₆₅ on 4H-SiC", "family": "amorphous insulators on GaN and silicon carbide", "design": {"channel": "4H-SiC", "host": "Dy", "guest": "Hf", "share": 0.3, "nitrogen": 0}, "what": "one periodic stack of partly crystallised Dy₀.₇Hf₀.₃O₁.₆₅ and 4H-SiC(0001), with two interfaces", "formula": "Dy24Hf10C120H24O68Si120", "method": "Quenched from the melt with the learned potential PET-MAD, and partly relaxed in r²SCAN (our DFT code) with the channel's inner planes held. The barriers use this stack's line-up, HSE06 edges for the channel, and dielectric-dependent PBE0 edges for the vibrating glass. The channel is two mirrored halves, whose backs are capped with hydrogen and face each other across a gap.", "check_against_measurements": {"summary": "Barriers for holes were compared with 18 photoemission values from three groups, mostly of simple oxides on GaN. A change of insulator within one group's values was 0.63 eV off, against 1.03 eV for predicting no change, but among the metal oxides alone it was hardly better than predicting no change. Barriers for electrons failed the same check (1.6 eV off, no better than no change), and oxynitrides, the interface's own dipole and the other properties are unchecked.", "properties": {"barrier for holes": {"bar": "missed, with an error in a change of 0.63 eV, where 0.5 was allowed and predicting no change gives 1.03", "least_change_taken_as_resolved": "0.65 eV"}}, "failed": {"barrier for electrons": "an error in a change of 1.63 eV, against a bar of 0.50 and 1.60 for predicting no change"}}, "known_limit": "Against 12 measured cases on GaN and SiC, ten of this method's conduction edges were within about 0.8 eV, as often high as low. MgO's was about 3 eV too low, and that of an oxide of Al and Ti 1.5 eV too high. So a change in the barrier for electrons between insulators was no better than predicting none. Where our DFT code holds a lanthanide's 4f shell in the core, it uses pslibrary's PAW files with an added f projector. That projector was set by agreement with VASP, so a repeat in VASP isn't wholly independent.", "caveats": ["The learned potential treated Dy as Y. DFT has Dy with its 4f shell in the core, so the edges leave out any 4f levels.", "By our own rule, a cell is partly crystallised if its cations' strongest Bragg peak is over half a perfect crystal's. Glassy ones have 0.15 to 0.4 of it, and some lie between.", "The hybrid's gaps of these glasses can miss those of real films by about 2 eV either way. Silica's is 9.9 eV against a measured 8.9 (Afanas'ev and Stesmans, 2000), and MgO's barriers on GaN are 2.3 eV for holes and 0.1 for electrons, against a measured 1.2 and 2.8 (Supardan and colleagues, 2019)."], "quench_ps": 13.8, "partly_crystallised": true, "strongest_bragg_peak_of_the_cations": 0.562, "barriers_ev": {"electrons": 0.125, "holes": 2.608}, "r2scan_gap_at_one_k_point_ev": 2.244, "largest_force_left_ev_angstrom": 0.088, "structure_from_learned_potential": {"lattice_angstrom": [[9.228, 5.328, 0.0], [-9.228, 5.328, 0.0], [0.0, 0.0, 45.15]], "sites_fractional": [["Si", 0.9992, 0.5058, 0.6062], ["Si", 0.172, 0.8331, 0.6065], ["Si", 0.0011, 0.999, 0.6062], ["Si", 0.1669, 0.3327, 0.6078], ["Si", 0.3325, 0.6656, 0.6063], ["Si", 0.3318, 0.164, 0.6085], ["Si", 0.4989, 0.4984, 0.6078], ["Si", 0.6702, 0.8372, 0.6076], ["Si", 0.5032, 0.0045, 0.6074], ["Si", 0.6705, 0.341, 0.6084], ["Si", 0.8327, 0.6702, 0.6063], ["Si", 0.8341, 0.1703, 0.6074], ["C", 0.1681, 0.667, 0.5921], ["C", 0.3361, 0.0016, 0.5932], ["C", 0.1678, 0.1673, 0.5934], ["C", 0.333, 0.4993, 0.5934], ["C", 0.501, 0.8354, 0.594], ["C", 0.4997, 0.3321, 0.5943], ["C", 0.6647, 0.6678, 0.5932], ["C", 0.8352, 0.0037, 0.5932], ["C", 0.6683, 0.1714, 0.594], ["C", 0.8328, 0.5033, 0.5925], ["C", 0.0033, 0.8335, 0.5929], ["C", 0.001, 0.3363, 0.594], ["Si", 0.1667, 0.6666, 0.5508], ["Si", 0.3339, 0.0006, 0.5513], ["Si", 0.1672, 0.167, 0.5514], ["Si", 0.3333, 0.4997, 0.5514], ["Si", 0.5001, 0.8337, 0.5516], ["Si", 0.4999, 0.3329, 0.5519], ["Si", 0.666, 0.6667, 0.5514], ["Si", 0.8335, 0.0007, 0.5513], ["Si", 0.6667, 0.1677, 0.5516], ["Si", 0.8328, 0.5003, 0.551], ["Si", 0.0007, 0.8332, 0.5511], ["Si", 0.0001, 0.3336, 0.5516], ["C", 0.1667, 0.5, 0.5374], ["C", 0.3333, 0.8333, 0.5374], ["C", 0.1667, 1.0, 0.5374], ["C", 0.3333, 0.3333, 0.5374], ["C", 0.5, 0.6667, 0.5374], ["C", 0.5, 0.1667, 0.5374], ["C", 0.6667, 0.5, 0.5374], ["C", 0.8333, 0.8333, 0.5374], ["C", 0.6667, 1.0, 0.5374], ["C", 0.8333, 0.3333, 0.5374], ["C", 0.0, 0.6667, 0.5374], ["C", 0.0, 0.1667, 0.5374], ["Si", 0.1667, 0.5, 0.4954], ["Si", 0.3333, 0.8333, 0.4954], ["Si", 0.1667, 1.0, 0.4954], ["Si", 0.3333, 0.3333, 0.4954], ["Si", 0.5, 0.6667, 0.4954], ["Si", 0.5, 0.1667, 0.4954], ["Si", 0.6667, 0.5, 0.4954], ["Si", 0.8333, 0.8333, 0.4954], ["Si", 0.6667, 1.0, 0.4954], ["Si", 0.8333, 0.3333, 0.4954], ["Si", 0.0, 0.6667, 0.4954], ["Si", 0.0, 0.1667, 0.4954], ["C", 0.1667, 0.6667, 0.4815], ["C", 0.3333, 0.0, 0.4815], ["C", 0.1667, 0.1667, 0.4815], ["C", 0.3333, 0.5, 0.4815], ["C", 0.5, 0.8333, 0.4815], ["C", 0.5, 0.3333, 0.4815], ["C", 0.6667, 0.6667, 0.4815], ["C", 0.8333, 0.0, 0.4815], ["C", 0.6667, 0.1667, 0.4815], ["C", 0.8333, 0.5, 0.4815], ["C", 0.0, 0.8333, 0.4815], ["C", 0.0, 0.3333, 0.4815], ["Si", 0.1667, 0.6667, 0.4396], ["Si", 0.3333, 0.0, 0.4396], ["Si", 0.1667, 0.1667, 0.4396], ["Si", 0.3333, 0.5, 0.4396], ["Si", 0.5, 0.8333, 0.4396], ["Si", 0.5, 0.3333, 0.4396], ["Si", 0.6667, 0.6667, 0.4396], ["Si", 0.8333, 0.0, 0.4396], ["Si", 0.6667, 0.1667, 0.4396], ["Si", 0.8333, 0.5, 0.4396], ["Si", 0.0, 0.8333, 0.4396], ["Si", 0.0, 0.3333, 0.4396], ["C", 1.0, 0.5, 0.4258], ["C", 0.1667, 0.8333, 0.4258], ["C", 0.0, 0.0, 0.4258], ["C", 0.1667, 0.3333, 0.4258], ["C", 0.3333, 0.6667, 0.4258], ["C", 0.3333, 0.1667, 0.4258], ["C", 0.5, 0.5, 0.4258], ["C", 0.6667, 0.8333, 0.4258], ["C", 0.5, 1.0, 0.4258], ["C", 0.6667, 0.3333, 0.4258], ["C", 0.8333, 0.6667, 0.4258], ["C", 0.8333, 0.1667, 0.4258], ["Si", 1.0, 0.5, 0.3839], ["Si", 0.1667, 0.8333, 0.3839], ["Si", 0.0, 0.0, 0.3839], ["Si", 0.1667, 0.3333, 0.3839], ["Si", 0.3333, 0.6667, 0.3839], ["Si", 0.3333, 0.1667, 0.3839], ["Si", 0.5, 0.5, 0.3839], ["Si", 0.6667, 0.8333, 0.3839], ["Si", 0.5, 1.0, 0.3839], ["Si", 0.6667, 0.3333, 0.3839], ["Si", 0.8333, 0.6667, 0.3839], ["Si", 0.8333, 0.1667, 0.3839], ["C", 0.1667, 0.6667, 0.3699], ["C", 0.3333, 0.0, 0.3699], ["C", 0.1667, 0.1667, 0.3699], ["C", 0.3333, 0.5, 0.3699], ["C", 0.5, 0.8333, 0.3699], ["C", 0.5, 0.3333, 0.3699], ["C", 0.6667, 0.6667, 0.3699], ["C", 0.8333, 0.0, 0.3699], ["C", 0.6667, 0.1667, 0.3699], ["C", 0.8333, 0.5, 0.3699], ["C", 0.0, 0.8333, 0.3699], ["C", 0.0, 0.3333, 0.3699], ["H", 0.1667, 0.6667, 0.3462], ["H", 0.3333, 0.0, 0.3462], ["H", 0.1667, 0.1667, 0.3462], ["H", 0.3333, 0.5, 0.3462], ["H", 0.5, 0.8333, 0.3462], ["H", 0.5, 0.3333, 0.3462], ["H", 0.6667, 0.6667, 0.3462], ["H", 0.8333, 0.0, 0.3462], ["H", 0.6667, 0.1667, 0.3462], ["H", 0.8333, 0.5, 0.3462], ["H", 0.0, 0.8333, 0.3462], ["H", 0.0, 0.3333, 0.3462], ["Si", 0.9982, 0.4999, 0.9984], ["Si", 0.1651, 0.8346, 0.9986], ["Si", 0.9901, 0.9968, 0.999], ["Si", 0.1699, 0.3413, 0.9982], ["Si", 0.3299, 0.6725, 0.0007], ["Si", 0.3322, 0.1664, 0.9994], ["Si", 0.5041, 0.5006, 0.0006], ["Si", 0.6606, 0.8294, 0.0003], ["Si", 0.4972, 0.0013, 0.9996], ["Si", 0.6665, 0.3355, 0.9999], ["Si", 0.835, 0.669, 0.0005], ["Si", 0.8315, 0.1688, 0.9995], ["C", 0.1626, 0.6677, 0.0137], ["C", 0.3312, 0.0006, 0.0136], ["C", 0.164, 0.1678, 0.0117], ["C", 0.3365, 0.5055, 0.0129], ["C", 0.4975, 0.836, 0.0141], ["C", 0.4983, 0.3321, 0.0139], ["C", 0.6673, 0.6672, 0.0146], ["C", 0.8274, 0.9992, 0.0137], ["C", 0.6642, 0.1681, 0.0134], ["C", 0.8323, 0.5002, 0.0137], ["C", 0.0004, 0.8361, 0.0133], ["C", 0.0008, 0.3346, 0.0132], ["Si", 0.1655, 0.6667, 0.0555], ["Si", 0.3328, 0.9999, 0.0555], ["Si", 0.166, 0.1668, 0.0548], ["Si", 0.3337, 0.5009, 0.0554], ["Si", 0.4996, 0.8341, 0.0559], ["Si", 0.4998, 0.3329, 0.0558], ["Si", 0.6668, 0.6668, 0.056], ["Si", 0.8325, 1.0, 0.0555], ["Si", 0.6662, 0.1669, 0.0555], ["Si", 0.8332, 0.4998, 0.0556], ["Si", 0.0004, 0.834, 0.0554], ["Si", 0.0004, 0.3335, 0.0552], ["C", 0.1667, 0.5, 0.0696], ["C", 0.3333, 0.8333, 0.0696], ["C", 0.1667, 1.0, 0.0696], ["C", 0.3333, 0.3333, 0.0696], ["C", 0.5, 0.6667, 0.0696], ["C", 0.5, 0.1667, 0.0696], ["C", 0.6667, 0.5, 0.0696], ["C", 0.8333, 0.8333, 0.0696], ["C", 0.6667, 1.0, 0.0696], ["C", 0.8333, 0.3333, 0.0696], ["C", 0.0, 0.6667, 0.0696], ["C", 0.0, 0.1667, 0.0696], ["Si", 0.1667, 0.5, 0.1115], ["Si", 0.3333, 0.8333, 0.1115], ["Si", 0.1667, 1.0, 0.1115], ["Si", 0.3333, 0.3333, 0.1115], ["Si", 0.5, 0.6667, 0.1115], ["Si", 0.5, 0.1667, 0.1115], ["Si", 0.6667, 0.5, 0.1115], ["Si", 0.8333, 0.8333, 0.1115], ["Si", 0.6667, 1.0, 0.1115], ["Si", 0.8333, 0.3333, 0.1115], ["Si", 0.0, 0.6667, 0.1115], ["Si", 0.0, 0.1667, 0.1115], ["C", 0.1667, 0.6667, 0.1255], ["C", 0.3333, 0.0, 0.1255], ["C", 0.1667, 0.1667, 0.1255], ["C", 0.3333, 0.5, 0.1255], ["C", 0.5, 0.8333, 0.1255], ["C", 0.5, 0.3333, 0.1255], ["C", 0.6667, 0.6667, 0.1255], ["C", 0.8333, 0.0, 0.1255], ["C", 0.6667, 0.1667, 0.1255], ["C", 0.8333, 0.5, 0.1255], ["C", 0.0, 0.8333, 0.1255], ["C", 0.0, 0.3333, 0.1255], ["Si", 0.1667, 0.6667, 0.1673], ["Si", 0.3333, 0.0, 0.1673], ["Si", 0.1667, 0.1667, 0.1673], ["Si", 0.3333, 0.5, 0.1673], ["Si", 0.5, 0.8333, 0.1673], ["Si", 0.5, 0.3333, 0.1673], ["Si", 0.6667, 0.6667, 0.1673], ["Si", 0.8333, 0.0, 0.1673], ["Si", 0.6667, 0.1667, 0.1673], ["Si", 0.8333, 0.5, 0.1673], ["Si", 0.0, 0.8333, 0.1673], ["Si", 0.0, 0.3333, 0.1673], ["C", 1.0, 0.5, 0.1811], ["C", 0.1667, 0.8333, 0.1811], ["C", 0.0, 0.0, 0.1811], ["C", 0.1667, 0.3333, 0.1811], ["C", 0.3333, 0.6667, 0.1811], ["C", 0.3333, 0.1667, 0.1811], ["C", 0.5, 0.5, 0.1811], ["C", 0.6667, 0.8333, 0.1811], ["C", 0.5, 1.0, 0.1811], ["C", 0.6667, 0.3333, 0.1811], ["C", 0.8333, 0.6667, 0.1811], ["C", 0.8333, 0.1667, 0.1811], ["Si", 1.0, 0.5, 0.2231], ["Si", 0.1667, 0.8333, 0.2231], ["Si", 0.0, 0.0, 0.2231], ["Si", 0.1667, 0.3333, 0.2231], ["Si", 0.3333, 0.6667, 0.2231], ["Si", 0.3333, 0.1667, 0.2231], ["Si", 0.5, 0.5, 0.2231], ["Si", 0.6667, 0.8333, 0.2231], ["Si", 0.5, 1.0, 0.2231], ["Si", 0.6667, 0.3333, 0.2231], ["Si", 0.8333, 0.6667, 0.2231], ["Si", 0.8333, 0.1667, 0.2231], ["C", 0.1667, 0.6667, 0.237], ["C", 0.3333, 0.0, 0.237], ["C", 0.1667, 0.1667, 0.237], ["C", 0.3333, 0.5, 0.237], ["C", 0.5, 0.8333, 0.237], ["C", 0.5, 0.3333, 0.237], ["C", 0.6667, 0.6667, 0.237], ["C", 0.8333, 0.0, 0.237], ["C", 0.6667, 0.1667, 0.237], ["C", 0.8333, 0.5, 0.237], ["C", 0.0, 0.8333, 0.237], ["C", 0.0, 0.3333, 0.237], ["H", 0.1667, 0.6667, 0.2607], ["H", 0.3333, 0.0, 0.2607], ["H", 0.1667, 0.1667, 0.2607], ["H", 0.3333, 0.5, 0.2607], ["H", 0.5, 0.8333, 0.2607], ["H", 0.5, 0.3333, 0.2607], ["H", 0.6667, 0.6667, 0.2607], ["H", 0.8333, 0.0, 0.2607], ["H", 0.6667, 0.1667, 0.2607], ["H", 0.8333, 0.5, 0.2607], ["H", 0.0, 0.8333, 0.2607], ["H", 0.0, 0.3333, 0.2607], ["O", 0.7376, 0.9656, 0.8751], ["Dy", 0.3547, 0.7372, 0.8046], ["Dy", 0.6013, 0.6013, 0.7998], ["O", 0.6595, 0.3372, 0.9625], ["O", 0.1917, 0.1715, 0.8916], ["O", 0.6824, 0.8467, 0.6435], ["Dy", 0.1264, 0.1289, 0.7438], ["O", 0.4994, 0.8275, 0.9122], ["O", 0.8346, 0.6665, 0.9645], ["Hf", 0.7002, 0.5334, 0.9356], ["O", 0.1853, 0.6515, 0.9037], ["O", 0.8274, 0.672, 0.6423], ["O", 0.5212, 0.8294, 0.6944], ["O", 0.6683, 0.161, 0.9129], ["Dy", 0.7417, 0.986, 0.9322], ["O", 0.1894, 0.3579, 0.9619], ["O", 0.6233, 0.7986, 0.8153], ["Hf", 0.8534, 0.5597, 0.6749], ["Hf", 0.3645, 0.3343, 0.8739], ["O", 0.3415, 0.3025, 0.7279], ["Dy", 0.5927, 0.6697, 0.6767], ["O", 0.5078, 0.3378, 0.908], ["Dy", 0.6765, 0.4034, 0.867], ["O", 0.7772, 0.8476, 0.7037], ["O", 0.5101, 0.0109, 0.6446], ["O", 0.955, 0.1644, 0.9154], ["O", 0.0144, 0.981, 0.8391], ["O", 0.1185, 0.3549, 0.7562], ["Dy", 0.2283, 0.0452, 0.8249], ["Hf", 0.169, 0.3495, 0.8027], ["O", 0.1964, 0.1815, 0.7922], ["O", 0.5635, 0.5207, 0.8486], ["O", 0.9993, 0.9887, 0.642], ["O", 0.5985, 0.6683, 0.7505], ["O", 0.3482, 0.5138, 0.6926], ["O", 0.1769, 0.8374, 0.9623], ["O", 0.3747, 0.0013, 0.9075], ["O", 0.3286, 0.6882, 0.9641], ["O", 0.4921, 0.489, 0.6439], ["O", 0.6957, 0.2177, 0.8483], ["Dy", 0.8522, 0.751, 0.7362], ["Dy", 0.5831, 0.7262, 0.8698], ["O", 0.3391, 0.1663, 0.9623], ["Dy", 0.9891, 0.143, 0.8691], ["O", 0.0966, 0.1235, 0.6946], ["Dy", 0.556, 0.0166, 0.876], ["Dy", 0.6454, 0.9042, 0.7353], ["O", 0.99, 0.7379, 0.6974], ["O", 0.9693, 0.9915, 0.963], ["O", 0.8614, 0.3907, 0.7877], ["Hf", 0.8867, 0.3462, 0.8301], ["O", 0.9928, 0.4929, 0.9629], ["Dy", 0.1353, 0.4859, 0.6725], ["Dy", 0.4468, 0.616, 0.9367], ["O", 0.6885, 0.358, 0.645], ["Dy", 0.9076, 0.3509, 0.9263], ["O", 0.9528, 0.2007, 0.8175], ["Dy", 0.8588, 0.9508, 0.805], ["Dy", 0.873, 0.0321, 0.6749], ["O", 0.838, 0.7237, 0.7891], ["Dy", 0.3674, 0.5057, 0.7398], ["Hf", 0.2171, 0.8046, 0.7343], ["Dy", 0.3255, 0.3095, 0.6774], ["O", 0.3226, 0.6633, 0.643], ["O", 0.3639, 0.5287, 0.7914], ["O", 0.3875, 0.743, 0.8528], ["O", 0.5213, 0.4991, 0.9641], ["O", 0.4879, 0.0028, 0.9625], ["O", 0.9983, 0.373, 0.8722], ["O", 0.0486, 0.6268, 0.7541], ["Dy", 0.1312, 0.9467, 0.6749], ["O", 0.997, 0.5217, 0.6423], ["O", 0.1134, 0.9174, 0.7434], ["Hf", 0.3681, 0.8345, 0.6716], ["O", 0.8644, 0.5223, 0.8392], ["O", 0.8734, 0.9804, 0.7578], ["O", 0.2148, 0.677, 0.7004], ["O", 0.3918, 0.8213, 0.757], ["O", 0.3193, 0.1514, 0.6448], ["Hf", 0.5025, 0.1706, 0.9349], ["O", 0.821, 0.1701, 0.9636], ["O", 0.8972, 0.4091, 0.6961], ["O", 0.215, 0.8414, 0.8101], ["O", 0.8058, 0.4766, 0.9075], ["O", 0.222, 0.3519, 0.846], ["O", 0.7609, 0.1142, 0.7104], ["O", 0.3574, 0.5188, 0.8913], ["O", 0.4175, 0.2111, 0.8495], ["O", 0.1325, 0.529, 0.8211], ["Dy", 0.1397, 0.1621, 0.9389], ["O", 0.1669, 0.3329, 0.6444], ["Hf", 0.3017, 0.8157, 0.9321], ["Hf", 0.2074, 0.55, 0.8691], ["Dy", 0.9403, 0.3921, 0.7447], ["O", 0.3241, 0.9583, 0.6991], ["O", 0.1939, 0.8348, 0.6426], ["O", 0.6979, 0.5502, 0.6998], ["Dy", 0.9928, 0.6523, 0.8013], ["Dy", 0.6818, 0.1937, 0.6751], ["O", 0.8283, 0.1718, 0.6444], ["O", 0.641, 0.8114, 0.9645], ["O", 0.6504, 0.6579, 0.9108]]}, "structure_after_r2scan": {"lattice_angstrom": [[9.228, 5.328, 0.0], [-9.228, 5.328, 0.0], [0.0, 0.0, 45.15]], "sites_fractional": [["Si", 0.9998, 0.5054, 0.6061], ["Si", 0.173, 0.8324, 0.6063], ["Si", 0.0017, 0.9981, 0.6061], ["Si", 0.1676, 0.3316, 0.6077], ["Si", 0.333, 0.6647, 0.6063], ["Si", 0.3324, 0.163, 0.6085], ["Si", 0.4995, 0.4973, 0.608], ["Si", 0.6707, 0.8358, 0.6077], ["Si", 0.5035, 0.0033, 0.6075], ["Si", 0.6708, 0.3395, 0.6086], ["Si", 0.8337, 0.6691, 0.6066], ["Si", 0.8351, 0.1691, 0.6075], ["C", 0.1687, 0.6662, 0.5921], ["C", 0.3369, 0.0012, 0.5932], ["C", 0.1682, 0.1664, 0.5934], ["C", 0.3339, 0.4986, 0.5935], ["C", 0.5017, 0.8345, 0.5941], ["C", 0.5005, 0.3313, 0.5945], ["C", 0.6657, 0.6668, 0.5935], ["C", 0.8357, 0.0026, 0.5933], ["C", 0.6692, 0.1704, 0.5942], ["C", 0.833, 0.5022, 0.5927], ["C", 0.0038, 0.8326, 0.593], ["C", 0.0015, 0.3357, 0.5942], ["Si", 0.1669, 0.6665, 0.5508], ["Si", 0.3341, 0.0005, 0.5514], ["Si", 0.1672, 0.1669, 0.5515], ["Si", 0.3333, 0.4995, 0.5515], ["Si", 0.5002, 0.8335, 0.5516], ["Si", 0.5001, 0.3327, 0.552], ["Si", 0.666, 0.6664, 0.5516], ["Si", 0.8336, 0.0006, 0.5514], ["Si", 0.6669, 0.1675, 0.5517], ["Si", 0.8327, 0.5001, 0.5511], ["Si", 0.0008, 0.8329, 0.5512], ["Si", 0.0003, 0.3335, 0.5516], ["C", 0.1667, 0.5, 0.5374], ["C", 0.3333, 0.8333, 0.5374], ["C", 0.1667, 1.0, 0.5374], ["C", 0.3333, 0.3333, 0.5374], ["C", 0.5, 0.6667, 0.5374], ["C", 0.5, 0.1667, 0.5374], ["C", 0.6667, 0.5, 0.5374], ["C", 0.8333, 0.8333, 0.5374], ["C", 0.6667, 1.0, 0.5374], ["C", 0.8333, 0.3333, 0.5374], ["C", 0.0, 0.6667, 0.5374], ["C", 0.0, 0.1667, 0.5374], ["Si", 0.1667, 0.5, 0.4954], ["Si", 0.3333, 0.8333, 0.4954], ["Si", 0.1667, 1.0, 0.4954], ["Si", 0.3333, 0.3333, 0.4954], ["Si", 0.5, 0.6667, 0.4954], ["Si", 0.5, 0.1667, 0.4954], ["Si", 0.6667, 0.5, 0.4954], ["Si", 0.8333, 0.8333, 0.4954], ["Si", 0.6667, 1.0, 0.4954], ["Si", 0.8333, 0.3333, 0.4954], ["Si", 0.0, 0.6667, 0.4954], ["Si", 0.0, 0.1667, 0.4954], ["C", 0.1667, 0.6667, 0.4815], ["C", 0.3333, 0.0, 0.4815], ["C", 0.1667, 0.1667, 0.4815], ["C", 0.3333, 0.5, 0.4815], ["C", 0.5, 0.8333, 0.4815], ["C", 0.5, 0.3333, 0.4815], ["C", 0.6667, 0.6667, 0.4815], ["C", 0.8333, 0.0, 0.4815], ["C", 0.6667, 0.1667, 0.4815], ["C", 0.8333, 0.5, 0.4815], ["C", 0.0, 0.8333, 0.4815], ["C", 0.0, 0.3333, 0.4815], ["Si", 0.1667, 0.6667, 0.4396], ["Si", 0.3333, 0.0, 0.4396], ["Si", 0.1667, 0.1667, 0.4396], ["Si", 0.3333, 0.5, 0.4396], ["Si", 0.5, 0.8333, 0.4396], ["Si", 0.5, 0.3333, 0.4396], ["Si", 0.6667, 0.6667, 0.4396], ["Si", 0.8333, 0.0, 0.4396], ["Si", 0.6667, 0.1667, 0.4396], ["Si", 0.8333, 0.5, 0.4396], ["Si", 0.0, 0.8333, 0.4396], ["Si", 0.0, 0.3333, 0.4396], ["C", 1.0, 0.5, 0.4258], ["C", 0.1667, 0.8333, 0.4258], ["C", 0.0, 0.0, 0.4258], ["C", 0.1667, 0.3333, 0.4258], ["C", 0.3333, 0.6667, 0.4258], ["C", 0.3333, 0.1667, 0.4258], ["C", 0.5, 0.5, 0.4258], ["C", 0.6667, 0.8333, 0.4258], ["C", 0.5, 1.0, 0.4258], ["C", 0.6667, 0.3333, 0.4258], ["C", 0.8333, 0.6667, 0.4258], ["C", 0.8333, 0.1667, 0.4258], ["Si", 1.0, 0.5, 0.3839], ["Si", 0.1667, 0.8333, 0.3839], ["Si", 0.0, 0.0, 0.3839], ["Si", 0.1667, 0.3333, 0.3839], ["Si", 0.3333, 0.6667, 0.3839], ["Si", 0.3333, 0.1667, 0.3839], ["Si", 0.5, 0.5, 0.3839], ["Si", 0.6667, 0.8333, 0.3839], ["Si", 0.5, 1.0, 0.3839], ["Si", 0.6667, 0.3333, 0.3839], ["Si", 0.8333, 0.6667, 0.3839], ["Si", 0.8333, 0.1667, 0.3839], ["C", 0.1667, 0.6667, 0.3699], ["C", 0.3333, 0.0, 0.3699], ["C", 0.1667, 0.1667, 0.3699], ["C", 0.3333, 0.5, 0.3699], ["C", 0.5, 0.8333, 0.3699], ["C", 0.5, 0.3333, 0.3699], ["C", 0.6667, 0.6667, 0.3699], ["C", 0.8333, 0.0, 0.3699], ["C", 0.6667, 0.1667, 0.3699], ["C", 0.8333, 0.5, 0.3699], ["C", 0.0, 0.8333, 0.3699], ["C", 0.0, 0.3333, 0.3699], ["H", 0.1667, 0.6667, 0.3462], ["H", 0.3333, 0.0, 0.3462], ["H", 0.1667, 0.1667, 0.3462], ["H", 0.3333, 0.5, 0.3462], ["H", 0.5, 0.8333, 0.3462], ["H", 0.5, 0.3333, 0.3462], ["H", 0.6667, 0.6667, 0.3462], ["H", 0.8333, 0.0, 0.3462], ["H", 0.6667, 0.1667, 0.3462], ["H", 0.8333, 0.5, 0.3462], ["H", 0.0, 0.8333, 0.3462], ["H", 0.0, 0.3333, 0.3462], ["Si", 0.9973, 0.4971, 0.9986], ["Si", 0.1647, 0.8317, 0.9988], ["Si", 0.9898, 0.9942, 0.999], ["Si", 0.1688, 0.3384, 0.9984], ["Si", 0.3298, 0.6694, 0.001], ["Si", 0.3321, 0.1638, 0.9997], ["Si", 0.5037, 0.4981, 0.0007], ["Si", 0.6601, 0.8267, 0.0003], ["Si", 0.4967, 0.998, 1.0], ["Si", 0.6656, 0.3325, 0.0001], ["Si", 0.8341, 0.666, 0.0005], ["Si", 0.8307, 0.166, 0.9996], ["C", 0.1623, 0.665, 0.0137], ["C", 0.3308, 0.9981, 0.0136], ["C", 0.1637, 0.1654, 0.0117], ["C", 0.3359, 0.5026, 0.0129], ["C", 0.4973, 0.8333, 0.0143], ["C", 0.4979, 0.3299, 0.014], ["C", 0.6669, 0.6649, 0.0145], ["C", 0.8271, 0.997, 0.0136], ["C", 0.6639, 0.1656, 0.0135], ["C", 0.8317, 0.4979, 0.0137], ["C", 0.9997, 0.8334, 0.0132], ["C", 0.0, 0.3321, 0.0132], ["Si", 0.1655, 0.6663, 0.0555], ["Si", 0.3327, 0.9995, 0.0555], ["Si", 0.1658, 0.1663, 0.0548], ["Si", 0.3337, 0.5005, 0.0554], ["Si", 0.4996, 0.8337, 0.0559], ["Si", 0.4997, 0.3326, 0.0558], ["Si", 0.6668, 0.6664, 0.0559], ["Si", 0.8322, 0.9994, 0.0555], ["Si", 0.6661, 0.1665, 0.0555], ["Si", 0.833, 0.4993, 0.0555], ["Si", 0.0003, 0.8335, 0.0553], ["Si", 0.0002, 0.3331, 0.0552], ["C", 0.1667, 0.5, 0.0696], ["C", 0.3333, 0.8333, 0.0696], ["C", 0.1667, 1.0, 0.0696], ["C", 0.3333, 0.3333, 0.0696], ["C", 0.5, 0.6667, 0.0696], ["C", 0.5, 0.1667, 0.0696], ["C", 0.6667, 0.5, 0.0696], ["C", 0.8333, 0.8333, 0.0696], ["C", 0.6667, 1.0, 0.0696], ["C", 0.8333, 0.3333, 0.0696], ["C", 0.0, 0.6667, 0.0696], ["C", 0.0, 0.1667, 0.0696], ["Si", 0.1667, 0.5, 0.1115], ["Si", 0.3333, 0.8333, 0.1115], ["Si", 0.1667, 1.0, 0.1115], ["Si", 0.3333, 0.3333, 0.1115], ["Si", 0.5, 0.6667, 0.1115], ["Si", 0.5, 0.1667, 0.1115], ["Si", 0.6667, 0.5, 0.1115], ["Si", 0.8333, 0.8333, 0.1115], ["Si", 0.6667, 1.0, 0.1115], ["Si", 0.8333, 0.3333, 0.1115], ["Si", 0.0, 0.6667, 0.1115], ["Si", 0.0, 0.1667, 0.1115], ["C", 0.1667, 0.6667, 0.1255], ["C", 0.3333, 0.0, 0.1255], ["C", 0.1667, 0.1667, 0.1255], ["C", 0.3333, 0.5, 0.1255], ["C", 0.5, 0.8333, 0.1255], ["C", 0.5, 0.3333, 0.1255], ["C", 0.6667, 0.6667, 0.1255], ["C", 0.8333, 0.0, 0.1255], ["C", 0.6667, 0.1667, 0.1255], ["C", 0.8333, 0.5, 0.1255], ["C", 0.0, 0.8333, 0.1255], ["C", 0.0, 0.3333, 0.1255], ["Si", 0.1667, 0.6667, 0.1673], ["Si", 0.3333, 0.0, 0.1673], ["Si", 0.1667, 0.1667, 0.1673], ["Si", 0.3333, 0.5, 0.1673], ["Si", 0.5, 0.8333, 0.1673], ["Si", 0.5, 0.3333, 0.1673], ["Si", 0.6667, 0.6667, 0.1673], ["Si", 0.8333, 0.0, 0.1673], ["Si", 0.6667, 0.1667, 0.1673], ["Si", 0.8333, 0.5, 0.1673], ["Si", 0.0, 0.8333, 0.1673], ["Si", 0.0, 0.3333, 0.1673], ["C", 1.0, 0.5, 0.1811], ["C", 0.1667, 0.8333, 0.1811], ["C", 0.0, 0.0, 0.1811], ["C", 0.1667, 0.3333, 0.1811], ["C", 0.3333, 0.6667, 0.1811], ["C", 0.3333, 0.1667, 0.1811], ["C", 0.5, 0.5, 0.1811], ["C", 0.6667, 0.8333, 0.1811], ["C", 0.5, 1.0, 0.1811], ["C", 0.6667, 0.3333, 0.1811], ["C", 0.8333, 0.6667, 0.1811], ["C", 0.8333, 0.1667, 0.1811], ["Si", 1.0, 0.5, 0.2231], ["Si", 0.1667, 0.8333, 0.2231], ["Si", 0.0, 0.0, 0.2231], ["Si", 0.1667, 0.3333, 0.2231], ["Si", 0.3333, 0.6667, 0.2231], ["Si", 0.3333, 0.1667, 0.2231], ["Si", 0.5, 0.5, 0.2231], ["Si", 0.6667, 0.8333, 0.2231], ["Si", 0.5, 1.0, 0.2231], ["Si", 0.6667, 0.3333, 0.2231], ["Si", 0.8333, 0.6667, 0.2231], ["Si", 0.8333, 0.1667, 0.2231], ["C", 0.1667, 0.6667, 0.237], ["C", 0.3333, 0.0, 0.237], ["C", 0.1667, 0.1667, 0.237], ["C", 0.3333, 0.5, 0.237], ["C", 0.5, 0.8333, 0.237], ["C", 0.5, 0.3333, 0.237], ["C", 0.6667, 0.6667, 0.237], ["C", 0.8333, 0.0, 0.237], ["C", 0.6667, 0.1667, 0.237], ["C", 0.8333, 0.5, 0.237], ["C", 0.0, 0.8333, 0.237], ["C", 0.0, 0.3333, 0.237], ["H", 0.1667, 0.6667, 0.2607], ["H", 0.3333, 0.0, 0.2607], ["H", 0.1667, 0.1667, 0.2607], ["H", 0.3333, 0.5, 0.2607], ["H", 0.5, 0.8333, 0.2607], ["H", 0.5, 0.3333, 0.2607], ["H", 0.6667, 0.6667, 0.2607], ["H", 0.8333, 0.0, 0.2607], ["H", 0.6667, 0.1667, 0.2607], ["H", 0.8333, 0.5, 0.2607], ["H", 0.0, 0.8333, 0.2607], ["H", 0.0, 0.3333, 0.2607], ["O", 0.7369, 0.9564, 0.8761], ["Dy", 0.3397, 0.716, 0.8043], ["Dy", 0.5983, 0.5887, 0.7998], ["O", 0.6576, 0.331, 0.9626], ["O", 0.1906, 0.1631, 0.8917], ["O", 0.6842, 0.8448, 0.6438], ["Dy", 0.1271, 0.12, 0.7438], ["O", 0.499, 0.8209, 0.9122], ["O", 0.8333, 0.6606, 0.9644], ["Hf", 0.6998, 0.526, 0.9359], ["O", 0.1875, 0.6365, 0.9046], ["O", 0.83, 0.6711, 0.6427], ["O", 0.527, 0.8355, 0.694], ["O", 0.668, 0.1543, 0.913], ["Dy", 0.7423, 0.9811, 0.9323], ["O", 0.1867, 0.3525, 0.9619], ["O", 0.6298, 0.7849, 0.8172], ["Hf", 0.8541, 0.5572, 0.675], ["Hf", 0.3649, 0.3218, 0.8736], ["O", 0.3412, 0.2983, 0.7277], ["Dy", 0.5916, 0.6677, 0.6766], ["O", 0.5076, 0.3293, 0.9081], ["Dy", 0.6782, 0.3926, 0.8675], ["O", 0.7769, 0.8461, 0.7039], ["O", 0.5108, 0.0092, 0.6447], ["O", 0.9564, 0.1589, 0.9155], ["O", 0.0148, 0.9687, 0.8398], ["O", 0.1152, 0.3391, 0.7564], ["Dy", 0.2251, 0.0284, 0.8247], ["Hf", 0.1659, 0.3344, 0.8027], ["O", 0.1956, 0.1673, 0.7924], ["O", 0.5621, 0.5068, 0.8488], ["O", 0.9998, 0.9871, 0.642], ["O", 0.5955, 0.6643, 0.7506], ["O", 0.3504, 0.5133, 0.6927], ["O", 0.1763, 0.8328, 0.9624], ["O", 0.3732, 0.9923, 0.908], ["O", 0.3289, 0.6829, 0.9643], ["O", 0.4926, 0.4873, 0.6441], ["O", 0.6933, 0.205, 0.8484], ["Dy", 0.8493, 0.7449, 0.7362], ["Dy", 0.5816, 0.7152, 0.8699], ["O", 0.3395, 0.1623, 0.9625], ["Dy", 0.9884, 0.1326, 0.8693], ["O", 0.0963, 0.1185, 0.6948], ["Dy", 0.5547, 0.0069, 0.877], ["Dy", 0.6469, 0.9003, 0.7354], ["O", 0.9941, 0.7353, 0.6979], ["O", 0.97, 0.9883, 0.963], ["O", 0.8542, 0.3704, 0.7869], ["Hf", 0.8827, 0.3309, 0.8297], ["O", 0.992, 0.4892, 0.9631], ["Dy", 0.1325, 0.4813, 0.6718], ["Dy", 0.4461, 0.6099, 0.9366], ["O", 0.6889, 0.3547, 0.6455], ["Dy", 0.9089, 0.3442, 0.927], ["O", 0.9507, 0.185, 0.8177], ["Dy", 0.8597, 0.9353, 0.8053], ["Dy", 0.8745, 0.028, 0.6744], ["O", 0.8343, 0.7098, 0.7885], ["Dy", 0.364, 0.5005, 0.74], ["Hf", 0.2057, 0.7884, 0.7336], ["Dy", 0.3246, 0.3077, 0.677], ["O", 0.3236, 0.6609, 0.6432], ["O", 0.3615, 0.5144, 0.7917], ["O", 0.3831, 0.7255, 0.8522], ["O", 0.5207, 0.4945, 0.9642], ["O", 0.4879, 0.9974, 0.9628], ["O", 0.9968, 0.361, 0.8714], ["O", 0.0414, 0.6041, 0.7527], ["Dy", 0.1322, 0.9439, 0.6741], ["O", 0.9985, 0.5222, 0.6422], ["O", 0.1068, 0.9038, 0.7456], ["Hf", 0.3683, 0.8325, 0.6715], ["O", 0.8611, 0.5067, 0.8381], ["O", 0.8721, 0.969, 0.758], ["O", 0.2161, 0.6717, 0.6992], ["O", 0.378, 0.7991, 0.7566], ["O", 0.3193, 0.1489, 0.6449], ["Hf", 0.5003, 0.1622, 0.9354], ["O", 0.8207, 0.1656, 0.9636], ["O", 0.8961, 0.4046, 0.6953], ["O", 0.2041, 0.8202, 0.81], ["O", 0.8067, 0.4694, 0.9078], ["O", 0.2216, 0.3418, 0.846], ["O", 0.7686, 0.122, 0.7133], ["O", 0.3574, 0.5074, 0.8915], ["O", 0.4133, 0.1942, 0.8494], ["O", 0.1277, 0.5122, 0.8198], ["Dy", 0.1411, 0.1581, 0.9392], ["O", 0.1675, 0.3296, 0.6444], ["Hf", 0.2988, 0.8065, 0.9327], ["Hf", 0.2074, 0.5367, 0.8695], ["Dy", 0.9285, 0.3623, 0.7434], ["O", 0.3187, 0.9509, 0.6996], ["O", 0.1956, 0.8332, 0.6425], ["O", 0.7005, 0.5512, 0.7002], ["Dy", 0.9849, 0.6321, 0.7994], ["Dy", 0.6845, 0.1898, 0.6748], ["O", 0.8308, 0.17, 0.6447], ["O", 0.6394, 0.8072, 0.9645], ["O", 0.6498, 0.65, 0.911]]}, "definitions": "The barrier for holes is the channel's valence edge less the insulator's, and that for electrons is the insulator's conduction edge less the channel's. By our own rule, the glass's valence edge passes over one filled level for every 20 anions, which in oxides usually puts it 0.2 to 0.7 eV under the highest, and with nitrogen can put it further. Its conduction edge passes over up to as many empty levels that are spread over fewer than ten atoms.", "run_times": ["r²SCAN and HSE06 on the channel's crystal in our DFT code (8 atoms): 8 s on 16 vCPUs (Intel Xeon).", "melt, quench and vibrations of the glass with PET-MAD, 6 runs (98 atoms): 1,525 to 2,389 s each on 4 vCPUs (AMD EPYC).", "r²SCAN relaxation of the glass in our DFT code, 6 runs (98 atoms): 122 to 829 s each on 16 vCPUs (AMD EPYC).", "levels of the glass in our DFT code, once with HSE06 and twice with dielectric-dependent PBE0, 6 runs (98 atoms): 315 to 816 s each on 16 vCPUs (AMD EPYC, Intel Xeon).", "melt and quench of the insulator on the channel with PET-MAD, 10 runs (270 atoms): 960 to 3,672 s each on 16 vCPUs (AMD EPYC).", "r²SCAN relaxation of the stack in our DFT code, 10 runs (366 atoms): 210 to 663 s each on 16 vCPUs (AMD EPYC, Intel Xeon)."]}